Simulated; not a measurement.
{"formula": "MnFePd4Ga2", "space_group": "P4/mmm", "property": "orbital make-up of the electronic states", "method": {"name": "r²SCAN, with Löwdin's projections of the states", "program": "our DFT code", "known_error": "In our tests on 61 crystals, our DFT code and VASP agreed within 0.05 eV on a centre and 1 point on a share nine times in ten, but another choice of orbitals often changes a share by 10 to 60% of itself, and typically moves a centre by 0.1 eV, or by 0.3 for an early metal's d and 0.7 for a metal's p."}, "notes": ["Our DFT code projects the states on free atoms' orbitals, made orthogonal by Löwdin's method, and our own script averages over energy, so counts and shares are approximate.", "A shell's centre is the mean energy of the middle 80% of its filled states, over all its element's atoms, and its marks are the means around their 10% and 90% points. Its count includes its share of the bonds, so a formally empty shell has one too.", "Energies are from the Fermi level, and states are counted down to −12 eV, or −17 for Ga 4s and Ga 4p. A shell may have gaps between its marks, so its centre is a mean and needn't be a level. Weight in a distant band can pull a mark far out, and the centre too.", "Densities of states are of both spins, and are converged to about 5%, except beside narrow peaks and in dips. Those at the Fermi level are averaged over about 0.1 eV, so beside a steep edge they take in its tail.", "The rest of the states lies in shells that aren't named, such as most elements' outer s, or in no orbital, as between the atoms. Most metals' empty p shells aren't projected on, so their neighbours' counts and shares take in part of that weight.", "The remaining notes are on the crystal's structure and ground state.", "r²SCAN puts the magnetic metals Cr, Fe and Co too low in energy beside many of their compounds, so one that has been made can seem unstable, most of all where that element is among its competing phases.", "r²SCAN can give a metal moments that are too large, or that the real one lacks, and can choose the wrong order."], "structure": {"cell": {"a": 4.394, "c": 5.963}, "sites": [["Mn", "1a", 0, 0, 0], ["Fe", "1d", 0.5, 0.5, 0.5], ["Pd", "4i", 0, 0.5, 0.2569], ["Ga", "1b", 0, 0, 0.5], ["Ga", "1c", 0.5, 0.5, 0]], "relaxed_in": "r²SCAN", "starting_structure": "a calculated one from the Open Quantum Materials Database"}, "values": {"filled_shells": {"Mn 3d": {"electrons_per_atom": 5.4, "centre_eV": -3.4, "lower_mark_eV": -5.1, "upper_mark_eV": -1.7}, "Fe 3d": {"electrons_per_atom": 6.5, "centre_eV": -3.59, "lower_mark_eV": -5.4, "upper_mark_eV": -0.9}, "Pd 4d": {"electrons_per_atom": 9.3, "centre_eV": -3.67, "lower_mark_eV": -5.4, "upper_mark_eV": -1.9}, "Ga 4s": {"electrons_per_atom": 1.2, "centre_eV": -7.33, "lower_mark_eV": -9.1, "upper_mark_eV": -2.2}, "Ga 4p": {"electrons_per_atom": 2.5, "centre_eV": -3.76, "lower_mark_eV": -6.3, "upper_mark_eV": -0.5}}, "states_at_the_fermi_level_per_eV_per_atom": 0.41, "mean_states_per_eV_per_atom_in_ranges_from_the_fermi_level": {"−1.5 to 0 eV": 0.4, "−0.3 to 0 eV": 0.52, "0 to 0.3 eV": 0.47, "0 to 1.5 eV": 0.58}, "shares_at_the_fermi_level_percent": {"Pd 4d": 32, "Ga 4p": 26, "Fe 3d": 20, "Mn 3d": 6, "Ga 4s": 4, "the rest": 14}, "states_at_the_fermi_level_per_eV_per_atom_of_its_element": {"Mn 3d": 0.19, "Fe 3d": 0.65, "Pd 4d": 0.26, "Ga 4s": 0.058, "Ga 4p": 0.43}}, "ground_state": {"method": "r²SCAN", "program": "our DFT code", "energy_above_hull_meV_per_atom": 59, "magnetic_order": "ferromagnetic"}, "notes_on_the_results": {"notes": ["Within 1.5 eV of the Fermi level the density of states, per eV and atom and averaged over about 0.1 eV, is highest (0.85) at +1.35 eV. Within 1.5 eV of the Fermi level it is lowest (0.19) at −1.20 eV."]}, "run_times": {"this_property": ["Our DFT code, r²SCAN single point with density of states (8 atoms, 384 k-points, 2,475-point k-mesh for the density of states, spin-polarised): 40 s on 16 vCPUs (AMD EPYC)."]}}